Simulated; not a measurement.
{"formula": "Al4C3", "space_group": "R-3m", "property": "point defect", "of": {"defect": "Si on C's site", "site": ["C", "3a", 0, 0, 0]}, "method": {"name": "r²SCAN supercell at one k-point, searched from several starting structures in PBEsol, corrected for its size, and set against HSE06's band edges", "program": "VASP 6.6.1, with our DFT code for the band edges and the permittivity, and pydefect 0.10.1 for the correction", "known_error": "This sort of defect wasn't checked systematically, but donors' levels deeper than 0.1 eV were 0.4 eV from measured ones on average, and anion vacancies' 0.6 eV; formation energies were 0.5 eV off for Schottky and Frenkel pairs, nearly all in halides, and a like calculation of neutral oxygen vacancies was 0.8 eV off."}, "notes": ["Aligned by the mean electrostatic potential, HSE06's valence-band top lies 0.50 eV below r²SCAN's, and its conduction-band bottom 0.04 eV below r²SCAN's, whose gap is 1.70 eV with the supercell's settings. Unless it is said below, a deep level stays put while those edges move, so its depth changes by that edge's shift.", "The remaining notes are on the crystal's structure and ground state.", "The gap in r²SCAN is typically 20 to 30% too narrow, by our tests."], "caution": "Some of these results are doubtful; see the notes after them.", "values": {"host_band_gap_eV": 2.16, "stable_charges": [0], "transition_levels": [], "formation_energy_with_fermi_level_at_valence_band_top_eV": {"+2": 2.25, "+1": 1.74, "0": 1.48}, "formation_energy_with_fermi_level_in_mid_gap_eV": 1.48, "growth_for_these_energies": {"favours_the_defect": "most", "chemical_potentials_from_elements_at_0_K_eV": {"Si": -0.09, "C": -0.51}, "in_equilibrium_with": ["elemental Al", "solid SiC from the Materials Project"]}}, "structure": {"cell": {"a": 3.337, "c": 24.948}, "sites": [["Al", "6c", 0, 0, 0.1301], ["Al", "6c", 0, 0, 0.2935], ["C", "3a", 0, 0, 0], ["C", "6c", 0, 0, 0.2168]], "relaxed_in": "r²SCAN", "starting_structure": "a measured one from the Crystallography Open Database"}, "ground_state": {"method": "r²SCAN", "program": "our DFT code", "energy_above_hull_meV_per_atom": 0, "magnetic_order": "none"}, "notes_on_the_results": {"notes": ["Charges from +2 to −2 were calculated, in a supercell of 63 atoms whose images lie 9.8 Å apart. There, at one k-point, VASP relaxed 14 defect structures with PBEsol, and then, with r²SCAN, the best at each charge that the defect held. A relaxation stops, often at its first step in the second functional, once it is predicted to gain under 4 meV more in the first or 8 meV in the second, and that gain is counted. One that runs out of steps may have up to 50 meV left. The size correction (after Kumagai and Oba) uses a static permittivity of 15.3 to 17.1 by axis. Of two sites it is on the one that is lowest at a charge of 0, by 2.75 eV in PBEsol. Its other charges were started only there, and on another site its levels may differ.", "The defect is neutral at every Fermi level, with no level in the gap. No positive state was found to be stable in the gap (though the crossing (+1/0) lies only 0.26 eV inside the valence band).", "At a charge of 0, it has 6 Al at 2.38 Å, where C had 6 Al at 2.17 Å.", "At a charge of +2 and +1, where it isn't stable, the last carriers may be the band's own, which only so small a cell holds near the defect. An electron that might trap itself beside it wasn't sought. Only the nearest neighbours are listed, so longer bonds may be left out."]}, "run_times": {"this_property": ["Our DFT code, r²SCAN single point (7 atoms, 121 k-points): 3 s on 4 vCPUs (AMD EPYC).", "Our DFT code, HSE06 single point with band energies (7 atoms, 121 k-points, bands at 3 k-points): 17 s on 16 vCPUs (AMD EPYC).", "Our DFT code, r²SCAN single point with band energies (7 atoms, 432 k-points, bands at 4 k-points): 2 s on 4 vCPUs (AMD EPYC).", "Our DFT code, r²SCAN DFPT Γ-point phonons, permittivity and Born charges with their ground state (7 atoms, 256 k-points, 256-point k-mesh for the field's response in a reduced basis): 94 s on 16 vCPUs (Intel Xeon).", "pydefect, finite-size charge corrections, 16 runs: 1 to 3 s each on 4 vCPUs, summing to 34 s.", "Its runs, timed or not, include those on the perfect crystal, and any on an element, but not those behind its hull of competing phases."]}}